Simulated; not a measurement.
{"formula": "La5As4S", "space_group": "Immm", "property": "relaxed structure and formation energy", "method": {"name": "r²SCAN+rVV10", "program": "dft"}, "notes": ["A learned potential took the relaxation's first steps, and DFT finished it. No distortion of lower symmetry was looked for, except any that an order of spins or orbitals brings, so the crystal may be unstable against one.", "The hull is built from a list of measured and predicted phases of these elements, in the same method. Most of those were relaxed by a learned potential and then loosely by DFT, which in a few left the potential's cell as it was.", "The states at the Fermi level are averaged over about 0.1 eV.", "A label such as La1 counts that element's sites, in the structure's order.", "The formation energy is relative to double hcp La, grey As and orthorhombic S₈.", "Our list of phases has no other structure of this formula, so none was compared."], "structure": {"cell": {"a": 4.33, "b": 6.116, "c": 21.602}, "sites": [["La", "2a", 0, 0, 0], ["La", "4i", 0, 0, 0.2004], ["La", "4i", 0, 0, 0.4001], ["As", "4j", 0.5, 0, 0.0986], ["As", "4j", 0.5, 0, 0.3021], ["S", "2d", 0.5, 0, 0.5]], "relaxed_in": "r²SCAN+rVV10", "before_relaxation": {"source": "a calculated one from the Alexandria database", "space_group": "Immm", "cell": {"a": 4.343, "b": 6.135, "c": 21.674}, "sites": [["La", "2a", 0, 0, 0], ["La", "4i", 0, 0, 0.2004], ["La", "4i", 0, 0, 0.4003], ["As", "4j", 0.5, 0, 0.0987], ["As", "4j", 0.5, 0, 0.3021], ["S", "2d", 0.5, 0, 0.5]]}}, "values": {"formation_energy_eV_per_atom": -1.985, "energy_above_hull_meV_per_atom": 4, "cohesive_energy_eV_per_atom": 5.63, "band_gap_eV": 0.0, "states_at_fermi_level_per_eV_per_atom": 0.24, "unenhanced_sommerfeld_coefficient_mJ_per_K2_per_mol_of_atoms": 0.56, "density_g_per_cm3": 5.96, "volume_Å3_per_atom": 28.6, "magnetic_order": "none", "dimensions_of_bonding": 3, "is_polar": false, "nearest_neighbours_Å": {"La–As": 3.03, "La–S": 3.06}, "neighbours": {"La1": "4 As at 3.04 Å and 2 S at 3.06 Å [LaAs₄S₂ octahedron]", "La2": "6 As (2 at 3.06, 2 at 3.08 and 2 at 3.09 Å) [LaAs₆ octahedron]", "La3": "4 As (2 at 3.03 and 2 at 3.06 Å) and 2 S at 3.06 Å [LaAs₄S₂ octahedron]", "As1": "6 La (2 at 3.04, 2 at 3.06 and 2 at 3.09 Å)", "As2": "6 La (2 at 3.03, 2 at 3.06 and 2 at 3.08 Å)", "S": "6 La at 3.06 Å"}, "lowest_mixture_of_other_formulas": [{"formula": "La6As5S", "space_group": "C2/m", "share_of_atoms": 0.8, "formation_energy_eV_per_atom": -1.968, "structure_is_from": "Alexandria"}, {"formula": "La3As2S", "space_group": "Immm", "share_of_atoms": 0.2, "formation_energy_eV_per_atom": -2.078, "structure_is_from": "Alexandria"}], "energy_above_that_mixture_meV_per_atom": 4}, "notes_on_the_results": {"notes": ["Through their 4 As and 2 S, La1 and La3 each share edges with 12 La, and corners with 6 La (La–S/As–La 179 to 180°). Through its 6 As, La2 shares edges with 12 La, and corners with 6 La (La–As–La 178 to 179°).", "The relaxed crystal is itself among the listed phases, one from Alexandria.", "No lower state came from starting with parallel spins."], "on_the_method": {"known_error": "On compounds with a large volume per atom in our tests, it missed measured formation enthalpies by 0.06 eV per atom and volumes by 1.7% on average. Its competing phases and elements may have used any of our builds. Put on one zero, their energies agreed within 0.13 meV per atom in nine of ten, but about one magnetic run in fifty ended in another state."}}, "run_times": {"relaxation_and_ground_state": ["The learned potential PET-MAD, first guess at the structure, which DFT may not use (10 atoms): 10 s on 4 vCPUs (Intel Xeon).", "r²SCAN+rVV10 single point, 2 runs (10 atoms): 10 s (120 k-points, light settings) and 18 s (36 k-points, spin-polarised) on 4 vCPUs (AMD EPYC).", "r²SCAN+rVV10 single point, 3 runs (10 atoms): from 9 s (120 k-points, spin-polarised, light settings) to 10 s (336 k-points) on 16 vCPUs (AMD EPYC), summing to 28 s.", "r²SCAN+rVV10 relaxation (10 atoms, 200 k-points, 4 steps): 11 s on 16 vCPUs (AMD EPYC).", "r²SCAN+rVV10 single point with band energies (10 atoms, 160 k-points, bands at 156 k-points): 16 s on 16 vCPUs (AMD EPYC).", "Together these used 17 vCPU-minutes."]}}